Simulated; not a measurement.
{"formula": "LuHPo", "space_group": "P-6m2", "property": "spin–orbit splittings at the band edges", "method": {"name": "r²SCAN with spin–orbit coupling", "program": "dft", "known_error": "In our tests on 11 semiconductors with no atom heavier than tellurium, r²SCAN's split-off energies were typically 5% under the measured ones (in Carrier and Wei, arXiv:cond-mat/0403409), while its gaps are usually too narrow, and its spin splittings have had only one test against measurement (Sakano et al., arXiv:1205.3005)."}, "notes": ["The bands, and so the gap, were made self-consistent with spin–orbit coupling, with no atom moved.", "Coordinates of k are in the reciprocal axes of the conventional cell.", "The remaining notes are on the crystal's structure and ground state.", "Nearly all the compounds of Po from which the hull is built are copies of like elements' compounds, so a missing competing phase is likelier than usual.", "Without spin–orbit coupling, the gap in r²SCAN of a compound of Pb, Bi or Po can be far wider than the real one, as it is in PbTe and Bi₂Te₃.", "With spin–orbit coupling a gap in r²SCAN is usually too narrow, so it needn't be nearer the real one than the gap without."], "structure": {"cell": {"a": 3.985, "c": 4.285}, "sites": [["Lu", "1a", 0, 0, 0], ["H", "1c", "1/3", "2/3", 0], ["Po", "1f", "2/3", "1/3", 0.5]], "relaxed_in": "r²SCAN", "starting_structure": "a guess, made by putting other elements into another crystal's structure, with its cell estimated from like compounds, by learned potentials and a fit to DFT's volumes"}, "values": {"r²SCAN_gap_without_the_coupling_eV": 1.62, "r²SCAN_gap_with_the_coupling_eV": 1.17, "valence_top_at": "near k = (0, 0, 0.48)", "conduction_bottom_at": "near k = (0.3, 0.01, 0)", "valence_split_off_energy_eV": 2.09, "valence_spin_splitting_meV": 17, "valence_spin_splitting_coefficient_α_eV_Å": 0.33, "conduction_spin_splitting_meV": 12}, "ground_state": {"method": "r²SCAN", "program": "dft", "energy_above_hull_meV_per_atom": 39, "magnetic_order": "none"}, "notes_on_the_results": {"notes": ["Without the coupling, the valence edge at A has three levels within 209 meV. With it, the second pair of levels there lies 59 meV lower than the first, and the third 2.12 eV lower. That fits one threefold level which the crystal field has split, with a split-off energy of 2.09 eV, though the levels' orbitals weren't examined.", "Without the coupling, the conduction edge isn't a threefold level that lies clear of the other bands, so it gets no split-off energy.", "Spins at the valence edge: the band's two branches lie 17 meV apart. The edge lies 0.027 Å⁻¹ from A, where time reversal makes them meet, and 4.7 meV higher than the band there. Near A they part by 2αk, with a linear coefficient α of 0.33 eV Å along [0 0 1] and next to nothing across it. The two branches carry next to no spin.", "Spins at the conduction edge: the band's two branches lie 12 meV apart, with their spins along [0 0 1]. The edge is a valley away from the k-points at which time reversal makes them meet, so it has no linear coefficient. Of such points the band comes nearest to the edge at A, 133 meV higher, near which its branches part by 2αk, with α of 0.57 eV Å along [0 0 1] and next to nothing across it."]}, "run_times": {"this_property": ["r²SCAN+SOC single point with band energies (3 atoms, 6×6×6 k-mesh, with a search for the band edges over many further k-points): 49 s on 4 vCPUs (AMD EPYC)."]}}